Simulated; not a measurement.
{"formula": "ZnP2", "space_group": "P4_32_12", "property": "phonon spectrum", "method": {"name": "harmonic phonons by finite displacements in r²SCAN", "program": "The DFT code for the forces and phonopy 4.13 for the interpolation, with our own scripts for the force constants and sums", "known_error": "In our tests of r²SCAN on insulators without moments, the highest optical frequency at Γ, without any longitudinal shift, was typically 1.3% from the measured one (91 crystals) and the entropy at 298 K 1.2% (62), with nine in ten within about 6 and 4%, but one soft polar mode was 30% too low."}, "notes": ["The force constants are from frozen waves at 8 distinct wavevectors, on a superlattice that is at least 14 Å across.", "The LO–TO splitting is from Born charges and ε∞ found by perturbation theory with r²SCAN.", "The sums over the modes are given whether or not the crystal survives to each temperature, and leave out anharmonicity and thermal expansion.", "An instability between the calculated wavevectors could be missed, as could a weak one to a uniform strain.", "The Debye temperature is that of a Debye spectrum with the same mean frequency, and can lie far from the usual one, which rests on the sound waves.", "The dispersion's lines are in the reciprocal axes of the conventional cell, and run from Γ up to the wave that doubles the primitive cell. A point with * is interpolated, which is least sure for the lowest branches, and can make a real mode imaginary. At ζ = 0 the longitudinal modes have their shift for that direction.", "The remaining notes are on the crystal's structure and ground state.", "The gap in r²SCAN is typically 20 to 30% too narrow, by our tests."], "structure": {"cell": {"a": 5.059, "c": 18.432}, "sites": [["Zn", "8b", 0.1374, 0.3457, 0.1991], ["P", "8b", 0.0087, 0.0178, 0.374], ["P", "8b", 0.1808, 0.6967, 0.441]], "relaxed_in": "r²SCAN", "starting_structure": "a measured one from the Crystallography Open Database"}, "values": {"has_imaginary_modes": false, "highest_frequency_cm-1": 481, "optical_frequencies_at_gamma_cm-1": [60, 61, 61, 61, 89, 89, 103, 103, 112, 115, 116, 116, 127, 129, 129, 130, 130, 133, 133, 135, 137, 158, 158, 174, 185, 207, 231, 231, 236, 236, 248, 248, 250, 279, 283, 283, 287, 325, 326, 326, 331, 335, 338, 338, 338, 339, 342, 343, 343, 360, 362, 362, 363, 421, 422, 422, 423, 452, 452, 452, 453, 464, 466, 466, 466, 468, 475, 475, 481], "frequencies_at_zone_boundary_cm-1": {"Z": [33, 33, 33, 33, 55, 55, 80, 80, 81, 81, 113, 113, 115, 115, 124, 124, 128, 128, 130, 130, 134, 134, 143, 143, 158, 158, 171, 171, 221, 221, 235, 235, 239, 239, 256, 256, 281, 281, 286, 286, 325, 325, 328, 328, 336, 336, 340, 340, 340, 340, 344, 344, 361, 361, 363, 363, 421, 421, 422, 422, 452, 452, 453, 453, 465, 465, 466, 466, 470, 470, 479, 479], "M": [71, 71, 95, 95, 106, 106, 106, 106, 114, 114, 114, 114, 124, 124, 124, 124, 125, 125, 129, 129, 135, 135, 139, 139, 190, 190, 191, 191, 205, 205, 209, 209, 259, 259, 262, 262, 280, 280, 281, 281, 310, 310, 312, 312, 327, 327, 327, 327, 360, 360, 362, 362, 364, 364, 366, 366, 434, 434, 434, 434, 437, 437, 438, 438, 469, 469, 472, 472, 473, 473, 476, 476], "A": [82, 82, 82, 82, 106, 106, 106, 106, 114, 114, 114, 114, 123, 123, 123, 123, 128, 128, 128, 128, 137, 137, 137, 137, 190, 190, 190, 190, 207, 207, 207, 207, 260, 260, 260, 260, 280, 280, 280, 280, 311, 311, 311, 311, 327, 327, 327, 327, 360, 360, 360, 360, 365, 365, 365, 365, 434, 434, 434, 434, 438, 438, 438, 438, 470, 470, 470, 470, 475, 475, 475, 475], "X": [87, 87, 90, 90, 92, 92, 100, 100, 108, 108, 114, 114, 118, 118, 120, 120, 131, 131, 141, 141, 145, 145, 164, 164, 173, 173, 197, 197, 201, 201, 216, 216, 250, 250, 265, 265, 268, 268, 288, 288, 311, 311, 318, 318, 323, 323, 335, 335, 340, 340, 358, 358, 358, 358, 361, 361, 423, 423, 430, 430, 430, 430, 441, 441, 468, 468, 472, 472, 473, 473, 476, 476], "R": [87, 87, 90, 90, 93, 93, 99, 99, 110, 110, 111, 111, 117, 117, 123, 123, 131, 131, 140, 140, 146, 146, 164, 164, 173, 173, 196, 196, 202, 202, 216, 216, 250, 250, 266, 266, 268, 268, 288, 288, 311, 311, 318, 318, 323, 323, 335, 335, 340, 340, 358, 358, 358, 358, 361, 361, 423, 423, 430, 430, 430, 430, 441, 441, 468, 468, 471, 471, 474, 474, 475, 475]}, "dispersion_cm-1": {"(ζ, 0, 0)": {"ζ = 0": [0, 0, 0, 60, 61, 61, 61, 89, 89, 103, 103, 112, 115, 116, 116, 127, 129, 129, 130, 130, 133, 133, 135, 137, 158, 158, 174, 185, 207, 231, 236, 236, 237, 248, 250, 250, 279, 283, 286, 287, 325, 326, 326, 331, 335, 338, 338, 338, 339, 342, 343, 343, 360, 362, 363, 364, 421, 422, 422, 423, 452, 453, 453, 453, 464, 466, 466, 466, 468, 475, 475, 481], "ζ = 1/4*": [56, 63, 70, 71, 81, 83, 92, 95, 103, 106, 110, 116, 117, 121, 122, 125, 126, 129, 132, 132, 136, 140, 146, 147, 158, 162, 175, 187, 210, 224, 227, 234, 240, 247, 250, 255, 280, 285, 285, 288, 313, 316, 319, 326, 330, 331, 337, 339, 341, 342, 349, 352, 357, 360, 363, 364, 422, 422, 423, 424, 444, 444, 447, 447, 466, 467, 468, 470, 471, 474, 475, 479], "ζ = 1/2": [87, 87, 90, 90, 92, 92, 100, 100, 108, 108, 114, 114, 118, 118, 120, 120, 131, 131, 141, 141, 145, 145, 164, 164, 173, 173, 197, 197, 201, 201, 216, 216, 250, 250, 265, 265, 268, 268, 288, 288, 311, 311, 318, 318, 323, 323, 335, 335, 340, 340, 358, 358, 358, 358, 361, 361, 423, 423, 430, 430, 430, 430, 441, 441, 468, 468, 472, 472, 473, 473, 476, 476]}, "(ζ, ζ, 0)": {"ζ = 0": [0, 0, 0, 60, 61, 61, 61, 89, 89, 103, 103, 112, 115, 116, 116, 127, 129, 129, 130, 130, 133, 133, 135, 137, 158, 158, 174, 185, 207, 231, 236, 236, 237, 248, 250, 250, 279, 283, 286, 287, 325, 326, 326, 331, 335, 338, 338, 338, 339, 342, 343, 343, 360, 362, 363, 364, 421, 422, 422, 423, 452, 453, 453, 453, 464, 466, 466, 466, 468, 475, 475, 481], "ζ = 1/4": [65, 70, 76, 83, 84, 85, 93, 102, 104, 111, 116, 118, 119, 123, 125, 127, 130, 131, 132, 132, 137, 146, 151, 154, 161, 167, 179, 192, 207, 218, 219, 229, 242, 247, 254, 261, 281, 283, 287, 288, 305, 309, 314, 321, 330, 331, 333, 333, 348, 351, 351, 357, 357, 363, 363, 364, 424, 424, 425, 426, 441, 442, 444, 444, 467, 468, 469, 470, 473, 474, 475, 479], "ζ = 1/2": [71, 71, 95, 95, 106, 106, 106, 106, 114, 114, 114, 114, 124, 124, 124, 124, 125, 125, 129, 129, 135, 135, 139, 139, 190, 190, 191, 191, 205, 205, 209, 209, 259, 259, 262, 262, 280, 280, 281, 281, 310, 310, 312, 312, 327, 327, 327, 327, 360, 360, 362, 362, 364, 364, 366, 366, 434, 434, 434, 434, 437, 437, 438, 438, 469, 469, 472, 472, 473, 473, 476, 476]}, "(0, 0, ζ)": {"ζ = 0": [0, 0, 0, 60, 61, 61, 61, 89, 89, 103, 103, 112, 115, 116, 116, 127, 129, 129, 130, 130, 133, 133, 135, 137, 158, 158, 174, 185, 207, 231, 231, 236, 237, 248, 248, 258, 279, 283, 283, 287, 325, 326, 326, 331, 335, 338, 338, 338, 340, 343, 343, 345, 360, 362, 362, 363, 421, 422, 422, 423, 452, 452, 453, 453, 464, 466, 466, 466, 468, 475, 475, 481], "ζ = 1/4*": [17, 17, 28, 47, 48, 72, 72, 80, 86, 87, 112, 113, 114, 115, 120, 126, 128, 129, 130, 130, 133, 135, 138, 141, 150, 165, 171, 177, 213, 227, 233, 237, 237, 243, 253, 258, 280, 282, 285, 286, 325, 325, 327, 330, 335, 337, 339, 339, 340, 342, 344, 345, 360, 362, 363, 363, 421, 422, 422, 423, 452, 453, 453, 453, 464, 465, 466, 466, 469, 473, 477, 481], "ζ = 1/2": [33, 33, 33, 33, 55, 55, 80, 80, 81, 81, 113, 113, 115, 115, 124, 124, 128, 128, 130, 130, 134, 134, 143, 143, 158, 158, 171, 171, 221, 221, 235, 235, 239, 239, 256, 256, 281, 281, 286, 286, 325, 325, 328, 328, 336, 336, 340, 340, 340, 340, 344, 344, 361, 361, 363, 363, 421, 421, 422, 422, 452, 452, 453, 453, 465, 465, 466, 466, 470, 470, 479, 479]}}, "density_of_states": {"bin_width_cm-1": 25, "percent_of_modes": [0, 0, 2, 8, 12, 10, 4, 3, 4, 3, 4, 5, 6, 8, 9, 0, 3, 8, 9, 2]}, "mean_frequency_cm-1": 265, "mean_frequency_by_element_cm-1": {"Zn": 156, "P": 320}, "debye_temperature_of_the_mean_frequency_K": 509, "widest_gap_cm-1": 55, "branch_groups": [{"branches": 40, "range_cm-1": [0, 288], "kinetic_energy_percent": {"Zn": 55, "P": 45}}, {"branches": 16, "range_cm-1": [304, 366], "kinetic_energy_percent": {"P": 89, "Zn": 11}}, {"branches": 8, "range_cm-1": [421, 453], "kinetic_energy_percent": {"P": 98}}, {"branches": 8, "range_cm-1": [464, 481], "kinetic_energy_percent": {"P": 100}}], "zero_point_energy_meV_per_atom": 49.3, "vibrational_free_energy_meV_per_atom": {"50 K": 49, "100 K": 47, "200 K": 35, "298 K": 13, "600 K": -91, "1000 K": -287}, "vibrational_entropy_J_per_K_mol_atoms": {"50 K": 1.8, "100 K": 6.7, "200 K": 16.7, "298 K": 24.6, "600 K": 40.6, "1000 K": 53.0}, "isochoric_heat_capacity_J_per_K_mol_atoms": {"50 K": 4.2, "100 K": 10.5, "200 K": 18.2, "298 K": 21.3, "600 K": 23.9, "1000 K": 24.6}, "isochoric_specific_heat_at_298_K_J_per_g_K": 0.502, "mean_on_site_force_constant_N_per_m": {"Zn": 117, "P": 214}, "rms_displacement_along_one_axis_at_298_K_Å": {"Zn": 0.091, "P": 0.08}, "rms_displacement_along_one_axis_at_0_K_Å": {"Zn": 0.045, "P": 0.047}, "rms_displacement_by_axis_at_298_K_Å": {"Zn": {"c": 0.089, "perpendicular to c": 0.092}, "P": {"c": 0.081, "perpendicular to c": 0.079}}}, "measured": ["Measured: Debye temperature 465 K (α).", "Measured on ZnP2 (phase not stated): heat capacity 73.2 J/(mol K) (298 K).", "Measured on ZnP2 (phase not stated): heat capacity 24.4 J/(K·mol of atoms) (298 K).", "Measured: standard entropy 60.2 J/(mol K) (tetragonal, 298 K).", "Measured: standard entropy 60.2 J/(mol K), or 20.1 J/(K·mol of atoms) (tetragonal, 298 K)."], "ground_state": {"method": "r²SCAN", "program": "dft", "energy_above_hull_meV_per_atom": 0, "magnetic_order": "none"}, "notes_on_the_results": {"notes": ["The optical frequencies at Γ are without the shift of the longitudinal modes, which takes none above the highest.", "The zone's boundary is listed only where a wave doubles the cell. The softest mode there has 53% of its kinetic energy on Zn and 47% on P, and moves the atoms mostly perpendicular to c."]}, "run_times": {"this_property": ["r²SCAN single point, 121 runs: from 15 s (24 atoms, 128 k-points) to 3.4 min (96 atoms, 32 k-points) on 16 vCPUs, summing to 2.4 h.", "r²SCAN DFPT permittivity and Born charges with their ground state (24 atoms, 32 k-points, further k-points of its own for the field's response): 58 s on 16 vCPUs (AMD EPYC).", "phonopy, phonon spectrum and thermal properties from given force constants (24 atoms): 4 s on 4 vCPUs (AMD EPYC).", "phonopy, phonon density of states from given force constants (24 atoms): 2 s on 4 vCPUs (AMD EPYC).", "phonopy, phonon dispersion from given force constants (24 atoms): 3 s on 4 vCPUs (AMD EPYC).", "Together these used 39 vCPU-hours."]}}